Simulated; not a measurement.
{"formula": "Fe2ZrGe", "space_group": "Fm-3m", "property": "plasma frequency and Fermi velocity", "method": {"name": "r²SCAN", "program": "The DFT code and BoltzTraP2 26.3.1", "known_error": "In our tests on 28 metals, its plasma frequencies missed the measured ones by 13% in the median and were mostly too high, most of all in the magnets Fe and FeSn, at 1.7 and 2.6 times the measured."}, "notes": ["BoltzTraP2 interpolated the bands from 1056 irreducible k-points. The sums over the Fermi surface are at 300 K, without spin–orbit coupling, averaged over magnetic domains. The plasma frequency is Drude's, unscreened. All electrons are taken to have one mean free path λ, which isn't calculated. Correlations that make electrons heavier are left out.", "These are the figures of the magnetic order that is given, and can change much with that order.", "The remaining notes are on the crystal's structure and ground state.", "r²SCAN can give a metal moments that are too large, or that the real one lacks, and can choose the wrong order."], "caution": "The crystal's structure or ground state is in some doubt; see the notes after the results.", "values": {"plasma_frequency_eV": 2.58, "rms_fermi_velocity_1e5_m_per_s": 2.36, "resistivity_times_mean_free_path_1e-16_ohm_m2": 19.2}, "structure": {"cell": {"a": 6.095}, "sites": [["Fe", "8c", 0.25, 0.25, 0.25], ["Zr", "4a", 0, 0, 0], ["Ge", "4b", 0.5, 0.5, 0.5]], "relaxed_in": "r²SCAN", "starting_structure": "a calculated one from the Alexandria database"}, "ground_state": {"method": "r²SCAN", "program": "dft", "energy_above_hull_meV_per_atom": 348, "magnetic_order": "antiferromagnetic"}, "notes_on_the_results": {"notes": ["On their own k-mesh, these sums have 0.65 states per eV and atom at the Fermi level.", "The remaining notes are on the crystal's structure and ground state.", "In its magnetic order, a distortion strains the crystal by up to 1.4%, which is averaged out in the structure that is given."]}, "run_times": {"this_property": ["r²SCAN single point with band energies, 8 runs (8 atoms, 768 k-points, spin-polarised): from 12 s (bands at 75 k-points) to 56 s (bands at 432 k-points) on 16 vCPUs, summing to 4.2 min.", "BoltzTraP2, band interpolation and Boltzmann transport, 4 runs (8 atoms, 12 bands): from 7 s (180 irreducible k-points) to 13 s (1,056 irreducible k-points) on 4 vCPUs (AMD EPYC), summing to 35 s.", "Together these used 69 vCPU-minutes."]}}